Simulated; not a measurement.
{"formula": "Tl2AgCuI4", "space_group": "I-42m", "property": "relaxed structure and formation energy", "method": {"name": "r²SCAN+rVV10", "program": "our DFT code"}, "notes": ["A learned potential took the relaxation's first steps, and DFT finished it. No distortion of lower symmetry was looked for, except any that an order of spins or orbitals brings, so the crystal may be unstable against one.", "The values with spin–orbit coupling rest on a further run, with no atom moved. All the others leave it out. In our tests on six compounds, our DFT code and VASP differed by 0.01 eV per atom on average in the coupling's effect on the formation energy.", "The hull is built from a list of measured and predicted phases of these elements, in the same method. Most of those were relaxed by a learned potential and then loosely by DFT, which in a few left the potential's cell as it was.", "In our tests the cohesive energies of 22 transition metals missed by 0.4 eV per atom on average, and a compound carries its elements' errors in proportion.", "Without spin–orbit coupling, which lowers free atoms of Tl, Pb, Bi and Po, the cohesive energy is too high.", "The formation energy is relative to hcp Tl, fcc Ag, fcc Cu and solid I₂.", "Our list of phases has no other structure of this formula, so none was compared.", "r²SCAN binds monovalent Cu in halides too weakly against divalent Cu and the metal, by 0.3 to 0.5 eV for each Cu atom in our tests against measurement. So it makes the real CuCl, CuBr and CuI unstable, and halides with less Cu too stable.", "r²SCAN+rVV10 puts Cu's and Ag's filled d levels too high, so such a compound's gap is typically 1 to 2 eV too narrow, and can close.", "With spin–orbit coupling a gap in r²SCAN+rVV10 is usually too narrow, so it needn't be nearer the real one than the gap without."], "values": {"formation_energy_eV_per_atom": -0.47, "energy_above_hull_meV_per_atom": 21, "cohesive_energy_eV_per_atom": 2.7, "band_gap_eV": 1.2, "gap_is_direct": false, "least_direct_gap_eV": 1.35, "density_g_per_cm3": 7.09, "volume_Å3_per_atom": 31.86, "magnetic_order": "none", "formation_energy_with_spin_orbit_eV_per_atom": -0.419, "band_gap_with_spin_orbit_eV": 0.94, "least_direct_gap_with_spin_orbit_eV": 1.09, "dimensions_of_bonding": 3, "is_polar": false, "nearest_neighbours_Å": {"Cu–I": 2.65, "Ag–I": 2.86, "Tl–I": 3.5}, "neighbours": {"Tl": "8 I (4 at 3.50 and 4 at 3.67 Å) and 2 Tl at 3.72 Å", "Ag": "4 I at 2.86 Å [AgI₄ tetrahedron, angles 90 to 120°]", "Cu": "4 I at 2.65 Å [CuI₄ tetrahedron, angles 100 to 114°]", "I": "1 Cu at 2.65 Å, 1 Ag at 2.86 Å (Cu–I–Ag 85°) and 4 Tl (2 at 3.50 and 2 at 3.67 Å)"}, "shortest_distances_of_other_pairs_Å": {"Ag–Cu": 3.72}, "lowest_mixture_of_other_formulas": [{"formula": "Tl2AgI3", "space_group": "R-3", "share_of_atoms": 0.75, "formation_energy_eV_per_atom": -0.59, "structure_is_from": "the Materials Project"}, {"formula": "Cu4I5", "space_group": "I-4", "share_of_atoms": 0.225, "formation_energy_eV_per_atom": -0.215, "structure_is_from": "OQMD"}, {"formula": "Cu", "share_of_atoms": 0.025}], "energy_above_that_mixture_meV_per_atom": 21}, "structure": {"cell": {"a": 8.273, "c": 7.448}, "sites": [["Tl", "4c", 0, 0.5, 0], ["Ag", "2a", 0, 0, 0], ["Cu", "2b", 0, 0, 0.5], ["I", "8i", 0.1731, 0.1731, 0.2713]], "relaxed_in": "r²SCAN+rVV10", "before_relaxation": {"source": "a calculated one from the Alexandria database", "space_group": "I-42m", "cell": {"a": 8.486, "c": 7.626}, "sites": [["Tl", "4c", 0, 0.5, 0], ["Ag", "2a", 0, 0, 0], ["Cu", "2b", 0, 0, 0.5], ["I", "8i", 0.1689, 0.1689, 0.2717]]}}, "notes_on_the_results": {"notes": ["Through its 8 I, Tl shares faces with 2 Tl, edges with 4 Tl, 2 Ag and 2 Cu, and corners with 8 Tl, 4 Ag and 4 Cu. Through its 4 I, Ag shares edges with 4 Tl and 2 Cu, and corners with 8 Tl. Through its 4 I, Cu shares edges with 4 Tl and 2 Ag, and corners with 8 Tl.", "No lower state came from starting with parallel or opposed spins.", "The band gap is indirect, from the zone-boundary point k = (0.5, 0.5, 0) to the zone-boundary point k = (1, 0, 0). The least direct gap lies at a point near k = (0.94, 0.06, 0). Here k is in the reciprocal axes of the conventional cell."], "on_the_method": {"known_error": "On compounds with a large volume per atom in our tests, it missed measured formation enthalpies by 0.06 eV per atom and volumes by 1.7% on average. Its competing phases and elements may have used any of our builds. Put on one zero, their energies agreed within 0.13 meV per atom in nine of ten, but about one magnetic run in fifty ended in another state."}}, "run_times": {"relaxation_and_ground_state": ["The learned potential PET-MAD, first guess at the structure, which DFT may not use (8 atoms): 15 s on 4 vCPUs (AMD EPYC).", "Our DFT code, r²SCAN+rVV10 single point, 4 runs (8 atoms): from 8 s (3×3×3 k-mesh) to 19 s (32 k-points, spin-polarised) on 4 vCPUs (Intel Xeon), summing to 54 s.", "Our DFT code, r²SCAN+rVV10 relaxation (8 atoms, 32 k-points, 6 steps): 26 s on 4 vCPUs (Intel Xeon).", "Our DFT code, r²SCAN+rVV10 relaxation (8 atoms, 192 k-points, 4 steps): 17 s on 16 vCPUs (Intel Xeon).", "Our DFT code, r²SCAN+rVV10 single point with band energies, 3 runs (8 atoms, 32 k-points): from 12 s (bands at 7 k-points) to 29 s (bands at 34 k-points) on 4 vCPUs (Intel Xeon), summing to 58 s.", "Our DFT code, r²SCAN+rVV10+SOC single point with band energies, 2 runs (8 atoms, 3×3×3 k-mesh): 14 s (with a search for the band edges over many further k-points) and 16 s (bands at 12 k-points) on 16 vCPUs (Intel Xeon).", "Together these used 23 vCPU-minutes."]}}